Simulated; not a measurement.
{"formula": "Y3O", "space_group": "R-3c", "property": "plasma frequency and Fermi velocity", "method": {"name": "r²SCAN", "program": "The DFT code and BoltzTraP2 26.3.1", "known_error": "In our tests on 28 metals, its plasma frequencies missed the measured ones by 13% in the median and were mostly too high, most of all in the magnets Fe and FeSn, at 1.7 and 2.6 times the measured."}, "notes": ["BoltzTraP2 interpolated the bands from 2256 irreducible k-points. The sums over the Fermi surface are at 300 K, without spin–orbit coupling. The plasma frequency is Drude's, unscreened. All electrons are taken to have one mean free path λ, which isn't calculated. Correlations that make electrons heavier are left out.", "These are the figures of the magnetic order that is given, and can change much with that order.", "The remaining notes are on the crystal's structure and ground state.", "r²SCAN can give a metal moments that are too large, or that the real one lacks, and can choose the wrong order."], "values": {"plasma_frequency_eV": 1.52, "rms_fermi_velocity_1e5_m_per_s": 1.54, "resistivity_times_mean_free_path_1e-16_ohm_m2": 36.0, "lowest_plasma_frequency_eV": 1.3, "highest_plasma_frequency_eV": 1.62, "resistivity_times_mean_free_path_along_best_axis_1e-16_ohm_m2": 34.0, "resistivity_times_mean_free_path_along_worst_axis_1e-16_ohm_m2": 41.0}, "structure": {"cell": {"a": 6.139, "c": 17.134}, "sites": [["Y", "18e", 0.3482, 0, 0.25], ["O", "6b", 0, 0, 0]], "relaxed_in": "r²SCAN", "starting_structure": "a calculated one from the Alexandria database"}, "ground_state": {"method": "r²SCAN", "program": "dft", "energy_above_hull_meV_per_atom": 99, "magnetic_order": "antiferromagnetic"}, "notes_on_the_results": {"notes": ["The plasma frequency is 1.62 eV in the ab plane and 1.30 along c, with a root mean square of 1.52. On their own k-mesh, these sums have 0.87 states per eV and atom at the Fermi level.", "The resistivity times λ is 34.0 × 10⁻¹⁶ Ω m² in the ab plane and 41.0 along c, with a harmonic mean of 36.0."]}, "run_times": {"this_property": ["r²SCAN single point with band energies, 11 runs (16 atoms, 256 k-points, spin-polarised): from 25 s (bands at 42 k-points) to 1.8 min (bands at 752 k-points) on 16 vCPUs (AMD EPYC), summing to 13 min.", "BoltzTraP2, band interpolation and Boltzmann transport, 5 runs (16 atoms, 14 bands): from 4 s (42 irreducible k-points) to 26 s (2,256 irreducible k-points) on 4 vCPUs (Intel Xeon), summing to 44 s.", "Together these used 3.5 vCPU-hours."]}}